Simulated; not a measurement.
{"series": "A free film of a compound in the phase antipolar orthorhombic (Pbca) with (211) faces, 5 layers of cations thick, at its crystal's own lattice, with 8 × (H2O taken up) on each face of the cell", "what_changes": "the compound", "about": "These values are gathered from the members' own records, and the series may have further members that aren't given here. A pair of members is compared in the methods that have both. The methods disagree on it if two put it in opposite orders, each by more than any stated margin, and it's otherwise too close to tell if one is within that margin. Signs are counted likewise. A percentage is null where the mean size is within the margin. Agreement between methods doesn't show that they're right.", "quantities": [{"quantity": "the mean surface energy of its two faces, against free H2O at 0 K, in J/m²", "methods_and_checks": ["Single points, in VASP unless another code is named, on r²SCAN+rVV10 structures that the learned potential PET-MAD searched, at 0 K with static nuclei. One-shot HSE06 is HSE06's energy and levels on r²SCAN+rVV10's orbitals, without self-consistency. r²SCAN+rVV10's adsorption energies of water, with no vibrations, against 10 heats measured on oxides' powders: 39% off on average (our mark is 25%), and 10 are too large in size; the changes between them are 59% off (mark 50%), and 26 of 33 go the right way. This missed our marks. r²SCAN+rVV10's adsorption energies of water and ammonia, with no vibrations, against 6 from thermal desorption off single faces of TiO2 and MgO: 24% off on average (our mark is 25%), and 5 are too large in size; the changes between them are 40% off (mark 50%), and 6 of 6 go the right way. This met our marks. r²SCAN+rVV10's surface energies with water, against 7 measured on powders: 62% off on average (our mark is 25%), and 0 are too large in size; the changes between them are 92% off (mark 50%), and 13 of 17 go the right way. This missed our marks. A search with twice the effort, from another seed, found a lower form, by over 0.02 J/m², in 3 of 34 films with an ending or moved ions that keep their phase. The largest gain was 0.09 J/m², or 8% of their mean surface energy. The records give the forms so found, but a film with no such start may have missed as much."], "members": [{"member": "HfO2", "note": "Some of its molecules are on no cation, and its levels depend on how those are turned, so they aren't compared.", "r²SCAN+rVV10": -0.253, "r²SCAN": -0.292, "PBEsol": -0.382, "LDA": -0.72}, {"member": "ZrO2", "note": "Some of its molecules are on no cation, and its levels depend on how those are turned, so they aren't compared.", "r²SCAN+rVV10": -0.277, "r²SCAN": -0.304, "PBEsol": -0.366, "LDA": -0.701}, {"member": "Hf0.5Zr0.5O2", "note": "Some of its molecules are on no cation, and its levels depend on how those are turned, so they aren't compared.", "r²SCAN+rVV10": -0.263, "r²SCAN": -0.297, "PBEsol": -0.372, "LDA": -0.709}], "agreement": {"margin": 0.02, "all methods": {"on_each_member's_sign": {"agree": 3, "disagree": 0}, "on_each_pair's_order": {"agree": 0, "disagree": 0, "too_close_to_tell": 3}}, "r²SCAN against r²SCAN+rVV10": {"on_each_member's_sign": {"agree": 3, "disagree": 0}, "on_each_pair's_order": {"agree": 0, "disagree": 0, "too_close_to_tell": 3}, "mean_difference": -0.0333, "mean_absolute_difference_as_percent_of_the_mean_size": 12.6, "mean_absolute_difference_in_changes_between_members_as_percent_of_their_mean_size": null}, "PBEsol against r²SCAN+rVV10": {"on_each_member's_sign": {"agree": 3, "disagree": 0}, "on_each_pair's_order": {"agree": 0, "disagree": 0, "too_close_to_tell": 3}, "mean_difference": -0.109, "mean_absolute_difference_as_percent_of_the_mean_size": 41.2, "mean_absolute_difference_in_changes_between_members_as_percent_of_their_mean_size": null}, "LDA against r²SCAN+rVV10": {"on_each_member's_sign": {"agree": 3, "disagree": 0}, "on_each_pair's_order": {"agree": 0, "disagree": 0, "too_close_to_tell": 3}, "mean_difference": -0.446, "mean_absolute_difference_as_percent_of_the_mean_size": 168.6, "mean_absolute_difference_in_changes_between_members_as_percent_of_their_mean_size": null}}}, {"quantity": "the film's energy over the compound's usual crystal, against free H2O at 0 K, in meV per cation", "methods_and_checks": ["Single points, in VASP unless another code is named, on r²SCAN+rVV10 structures that the learned potential PET-MAD searched, at 0 K with static nuclei. One-shot HSE06 is HSE06's energy and levels on r²SCAN+rVV10's orbitals, without self-consistency. r²SCAN+rVV10's adsorption energies of water, with no vibrations, against 10 heats measured on oxides' powders: 39% off on average (our mark is 25%), and 10 are too large in size; the changes between them are 59% off (mark 50%), and 26 of 33 go the right way. This missed our marks. r²SCAN+rVV10's adsorption energies of water and ammonia, with no vibrations, against 6 from thermal desorption off single faces of TiO2 and MgO: 24% off on average (our mark is 25%), and 5 are too large in size; the changes between them are 40% off (mark 50%), and 6 of 6 go the right way. This met our marks. r²SCAN+rVV10's surface energies with water, against 7 measured on powders: 62% off on average (our mark is 25%), and 0 are too large in size; the changes between them are 92% off (mark 50%), and 13 of 17 go the right way. This missed our marks. A search with twice the effort, from another seed, found a lower form, by over 0.02 J/m², in 3 of 34 films with an ending or moved ions that keep their phase. The largest gain was 0.09 J/m², or 8% of their mean surface energy. The records give the forms so found, but a film with no such start may have missed as much."], "members": [{"member": "HfO2", "note": "Some of its molecules are on no cation, and its levels depend on how those are turned, so they aren't compared.", "r²SCAN+rVV10": -46.6, "r²SCAN": -37.4, "PBEsol": -64.3, "LDA": -172.1}, {"member": "ZrO2", "note": "Some of its molecules are on no cation, and its levels depend on how those are turned, so they aren't compared.", "r²SCAN+rVV10": -57.7, "r²SCAN": -46.7, "PBEsol": -63.0, "LDA": -172.9}, {"member": "Hf0.5Zr0.5O2", "note": "Some of its molecules are on no cation, and its levels depend on how those are turned, so they aren't compared.", "r²SCAN+rVV10": -52.6, "r²SCAN": -42.6, "PBEsol": -64.0, "LDA": -172.9}], "agreement": {"margin": 3.0, "all methods": {"on_each_member's_sign": {"agree": 3, "disagree": 0}, "on_each_pair's_order": {"agree": 0, "disagree": 0, "too_close_to_tell": 3}}, "r²SCAN against r²SCAN+rVV10": {"on_each_member's_sign": {"agree": 3, "disagree": 0}, "on_each_pair's_order": {"agree": 3, "disagree": 0}, "mean_difference": 10.1, "mean_absolute_difference_as_percent_of_the_mean_size": 19.2, "mean_absolute_difference_in_changes_between_members_as_percent_of_their_mean_size": 16.2}, "PBEsol against r²SCAN+rVV10": {"on_each_member's_sign": {"agree": 3, "disagree": 0}, "on_each_pair's_order": {"agree": 0, "disagree": 0, "too_close_to_tell": 3}, "mean_difference": -11.5, "mean_absolute_difference_as_percent_of_the_mean_size": 21.9, "mean_absolute_difference_in_changes_between_members_as_percent_of_their_mean_size": 111.7}, "LDA against r²SCAN+rVV10": {"on_each_member's_sign": {"agree": 3, "disagree": 0}, "on_each_pair's_order": {"agree": 0, "disagree": 0, "too_close_to_tell": 3}, "mean_difference": -120.0, "mean_absolute_difference_as_percent_of_the_mean_size": 230.1, "mean_absolute_difference_in_changes_between_members_as_percent_of_their_mean_size": 92.8}}}, {"quantity": "the energy of the change from the bare film, against free H2O at 0 K, in eV for each (H2O taken up)", "methods_and_checks": ["Single points, in VASP unless another code is named, on r²SCAN+rVV10 structures that the learned potential PET-MAD searched, at 0 K with static nuclei. One-shot HSE06 is HSE06's energy and levels on r²SCAN+rVV10's orbitals, without self-consistency. r²SCAN+rVV10's adsorption energies of water, with no vibrations, against 10 heats measured on oxides' powders: 39% off on average (our mark is 25%), and 10 are too large in size; the changes between them are 59% off (mark 50%), and 26 of 33 go the right way. This missed our marks. r²SCAN+rVV10's adsorption energies of water and ammonia, with no vibrations, against 6 from thermal desorption off single faces of TiO2 and MgO: 24% off on average (our mark is 25%), and 5 are too large in size; the changes between them are 40% off (mark 50%), and 6 of 6 go the right way. This met our marks. r²SCAN+rVV10's surface energies with water, against 7 measured on powders: 62% off on average (our mark is 25%), and 0 are too large in size; the changes between them are 92% off (mark 50%), and 13 of 17 go the right way. This missed our marks. A search with twice the effort, from another seed, found a lower form, by over 0.02 J/m², in 3 of 34 films with an ending or moved ions that keep their phase. The largest gain was 0.09 J/m², or 8% of their mean surface energy. The records give the forms so found, but a film with no such start may have missed as much."], "members": [{"member": "HfO2", "note": "Some of its molecules are on no cation, and its levels depend on how those are turned, so they aren't compared.", "r²SCAN+rVV10": -1.32, "r²SCAN": -1.165, "PBEsol": -1.173, "LDA": -1.583}, {"member": "ZrO2", "note": "Some of its molecules are on no cation, and its levels depend on how those are turned, so they aren't compared.", "r²SCAN+rVV10": -1.252, "r²SCAN": -1.1, "PBEsol": -1.108, "LDA": -1.518}, {"member": "Hf0.5Zr0.5O2", "note": "Some of its molecules are on no cation, and its levels depend on how those are turned, so they aren't compared.", "r²SCAN+rVV10": -1.282, "r²SCAN": -1.129, "PBEsol": -1.137, "LDA": -1.548}], "agreement": {"margin": 0.03, "all methods": {"on_each_member's_sign": {"agree": 3, "disagree": 0}, "on_each_pair's_order": {"agree": 2, "disagree": 0, "too_close_to_tell": 1}}, "r²SCAN against r²SCAN+rVV10": {"on_each_member's_sign": {"agree": 3, "disagree": 0}, "on_each_pair's_order": {"agree": 2, "disagree": 0, "too_close_to_tell": 1}, "mean_difference": 0.153, "mean_absolute_difference_as_percent_of_the_mean_size": 11.9, "mean_absolute_difference_in_changes_between_members_as_percent_of_their_mean_size": 4.4}, "PBEsol against r²SCAN+rVV10": {"on_each_member's_sign": {"agree": 3, "disagree": 0}, "on_each_pair's_order": {"agree": 2, "disagree": 0, "too_close_to_tell": 1}, "mean_difference": 0.145, "mean_absolute_difference_as_percent_of_the_mean_size": 11.3, "mean_absolute_difference_in_changes_between_members_as_percent_of_their_mean_size": 4.4}, "LDA against r²SCAN+rVV10": {"on_each_member's_sign": {"agree": 3, "disagree": 0}, "on_each_pair's_order": {"agree": 2, "disagree": 0, "too_close_to_tell": 1}, "mean_difference": -0.265, "mean_absolute_difference_as_percent_of_the_mean_size": 20.6, "mean_absolute_difference_in_changes_between_members_as_percent_of_their_mean_size": 4.4}}}, {"quantity": "the mean surface stress, in N/m", "methods_and_checks": ["Single points, in VASP unless another code is named, on r²SCAN+rVV10 structures that the learned potential PET-MAD searched, at 0 K with static nuclei. One-shot HSE06 is HSE06's energy and levels on r²SCAN+rVV10's orbitals, without self-consistency. It hasn't been checked against measurements. A search with twice the effort, from another seed, found a lower form, by over 0.02 J/m², in 3 of 34 films with an ending or moved ions that keep their phase. The largest gain was 0.09 J/m², or 8% of their mean surface energy. The records give the forms so found, but a film with no such start may have missed as much."], "members": [{"member": "HfO2", "note": "Some of its molecules are on no cation, and its levels depend on how those are turned, so they aren't compared.", "r²SCAN+rVV10": 0.48}, {"member": "ZrO2", "note": "Some of its molecules are on no cation, and its levels depend on how those are turned, so they aren't compared.", "r²SCAN+rVV10": 0.32}, {"member": "Hf0.5Zr0.5O2", "note": "Some of its molecules are on no cation, and its levels depend on how those are turned, so they aren't compared.", "r²SCAN+rVV10": 0.38}]}]}